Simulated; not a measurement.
{"material": "amorphous Cu₅₇Ta₃₇Zr₆", "nominal_atomic_percent": {"Cu": 57.0, "Ta": 37.0, "Zr": 6.0}, "how_its_cells_were_made": "The learned potential PET-MAD-S 1.6 cooled 6 melts of about 100 atoms (starting temperature 2100 to 2500 K) at 16 to 20 K/ps, with its pressure corrected to DFT's, to 45% of their starting temperature, and then to 300 K in a few ps. VASP, in r²SCAN at one k-point, without spin, then relaxed each glass's atoms and volume at 0 K. So fast a quench leaves more disorder than a real glass has, and the composition may really crystallise or unmix.", "caution": "Some of these results are doubtful; see the notes after them.", "cell": "Number 5 of 6. One cell's values scatter about the glass's.", "atoms_in_the_cell": {"Cu": 57, "Ta": 37, "Zr": 6}, "structure": {"method": "A learned potential's quench, relaxed in r²SCAN by VASP.", "cubic_cell_side_angstrom": 11.417, "positions_angstrom": {"Cu": [[0.22, 7.18, 2.45], [3.69, 5.81, 2.99], [4.05, 4.38, 4.91], [4.93, 7.05, 9.33], [2.32, 2.76, 4.96], [0.91, 7.95, 4.63], [6.0, 9.83, 1.12], [4.92, 1.94, 1.57], [2.46, 5.97, 1.05], [3.49, 10.1, 1.26], [8.82, 5.2, 6.23], [11.3, 5.8, 8.6], [9.23, 7.16, 7.64], [8.95, 4.93, 8.81], [3.21, 10.13, 3.78], [9.0, 4.6, 11.33], [1.79, 8.14, 0.43], [8.38, 4.1, 2.12], [0.18, 3.75, 5.15], [0.68, 7.76, 9.72], [6.53, 6.53, 1.82], [11.04, 8.54, 6.71], [6.41, 4.65, 5.55], [10.35, 0.68, 2.68], [9.63, 6.82, 10.21], [2.77, 0.89, 2.4], [11.17, 5.97, 6.16], [0.66, 2.4, 3.09], [6.64, 0.83, 0.43], [1.26, 9.84, 8.21], [4.87, 5.17, 0.51], [7.92, 5.79, 3.87], [6.68, 3.41, 0.22], [1.98, 5.71, 5.03], [3.09, 3.43, 2.46], [10.35, 5.31, 3.77], [9.81, 9.23, 2.5], [4.37, 2.04, 4.01], [1.47, 0.45, 4.42], [10.8, 8.33, 0.36], [3.33, 0.75, 11.36], [10.93, 10.95, 6.9], [10.91, 10.14, 4.65], [2.55, 7.93, 2.68], [6.86, 5.86, 8.1], [1.55, 3.92, 0.53], [2.95, 8.56, 9.69], [10.74, 1.3, 5.09], [7.43, 1.8, 2.63], [8.1, 10.93, 1.73], [4.89, 8.62, 2.93], [5.59, 6.58, 4.14], [10.77, 3.95, 1.62], [0.15, 5.99, 0.16], [3.73, 3.23, 0.02], [1.78, 9.87, 5.9], [1.2, 4.89, 2.91]], "Ta": [[5.29, 1.8, 9.82], [9.2, 6.62, 1.68], [8.84, 1.03, 7.13], [3.55, 7.83, 5.08], [5.84, 9.7, 5.3], [10.57, 3.26, 7.51], [9.64, 7.69, 4.74], [7.04, 3.21, 7.48], [1.27, 1.51, 7.0], [5.61, 11.32, 3.09], [4.38, 5.89, 6.98], [7.13, 7.31, 6.01], [1.81, 7.31, 7.29], [7.43, 8.53, 3.34], [9.25, 1.97, 0.57], [4.83, 4.36, 9.2], [7.1, 8.61, 8.87], [8.3, 9.75, 6.6], [8.3, 2.5, 9.56], [4.28, 2.6, 7.07], [1.42, 10.43, 10.72], [1.96, 4.42, 7.35], [10.27, 10.78, 0.32], [8.0, 8.67, 0.12], [6.07, 0.12, 7.8], [3.19, 0.2, 8.61], [2.47, 5.72, 9.81], [6.49, 1.41, 5.36], [3.8, 0.16, 5.81], [2.16, 2.6, 9.48], [7.08, 6.13, 10.72], [0.72, 1.48, 0.56], [11.09, 3.7, 10.26], [8.48, 11.14, 4.24], [10.93, 0.93, 9.39], [5.2, 10.31, 10.18], [8.05, 11.18, 9.97]], "Zr": [[4.29, 9.06, 7.57], [10.08, 9.38, 9.12], [5.9, 4.05, 2.93], [8.86, 3.07, 4.59], [0.97, 10.09, 2.34], [4.48, 7.73, 0.46]]}}, "density": {"method": "The volume that VASP's r²SCAN gave after the learned potential's quench.", "known_error": "Against 31 measured amorphous metals it was 3% high on average, and its root-mean-square error in a change was 9%.", "g_per_cm3": 12.1}, "resistivity": {"method": "Calculated by the Kubo–Greenwood formula, in r²SCAN without spin, by our plane-wave PAW DFT code, at 500 eV on a shifted 3×3×3 mesh. The formula's delta function is broadened to a half-width of 0.1 eV at 1/e of its height. The conductivity is averaged over the axes. The structure is VASP's relaxed one, with no thermal motion, so the temperature enters only by the Fermi function. Spin–orbit coupling, localisation beyond the cell, and a real sample's impurities, voids and surfaces are left out.", "known_error": "It narrowly missed our bar on 93 measured amorphous metals with under 40% of Mn, Fe and Co. It was about 10% low on average, and the root-mean-square error of the logarithm was 26% (32% among films), against 53% for one constant. By a split made afterwards, the 71 that are based on transition metals give 21% against 28%, with 83% of clearly different pairs in the right order, where our bar is 85%. All ten that measure over 300 µΩ cm came out at 0.4 to 0.7 of that. Only one of the 93 held nitrogen, and none was a boride or phosphide of an early transition metal.", "at_300_k_microohm_cm": 160.0, "at_other_broadenings_microohm_cm": {"0.05 eV": 168.0, "0.2 eV": 160.0, "0.4 eV": 155.0}, "notes_on_the_results": {"cautions": ["Among the checked alloys that were calculated at 100 to 200 µΩ cm, one constant did as well as this method (22%), so a small difference from another such alloy may not be real."]}}, "density_of_states": {"method": "Our sums over the same levels, in r²SCAN without spin, by our plane-wave PAW DFT code, each broadened by exp(−x²/s²) with s = 0.15 eV, and counting both spins.", "known_error": "It wasn't checked against measurements. A measured Sommerfeld coefficient is larger than the bare one, by the electrons' coupling to vibrations and spins.", "at_the_fermi_level_per_ev_and_atom": 0.59}, "notes_on_the_results": {"caution": ["Some or all of this alloy's cells have partly unmixed, into domains about as wide as a cell. So the values can depend on the cell's size, and needn't be a uniform glass's."]}, "run_times": ["r²SCAN ground state and Kubo–Greenwood sums in our DFT code (100 atoms): 352 s on 16 vCPUs (AMD EPYC)."]}